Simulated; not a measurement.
{"formula": "V8O15", "space_group": "P-1", "property": "relaxed structure and formation energy", "method": {"name": "r²SCAN", "program": "dft", "known_error": "On oxides and halides in our tests, it missed measured formation enthalpies by 0.07 eV per atom and volumes by 1% on average. Its competing phases and elements may have used one too. Put on one zero, their energies agreed within 0.13 meV per atom in nine of ten, but about one magnetic run in fifty ended in another state."}, "notes": ["A learned potential took the relaxation's first steps, and DFT finished it. No distortion of lower symmetry was looked for, except any that an order of spins or orbitals brings, so the crystal may be unstable against one.", "The hull is built from a list of measured and predicted phases of these elements, in the same method. Most of those were relaxed by a learned potential and then loosely by DFT, which in a few left the potential's cell as it was.", "In our tests the cohesive energies of 22 transition metals missed by 0.4 eV per atom on average, and a compound carries its elements' errors in proportion.", "The states at the Fermi level are averaged over about 0.1 eV.", "A label such as V1 counts that element's sites, in the structure's order.", "The formation energy is relative to bcc V and O₂ molecules.", "Our list of phases has no other structure of this formula, so none was compared.", "Without a U, r²SCAN can turn an insulating oxide or halide with moments into a metal.", "r²SCAN can give a metal moments that are too large, or that the real one lacks, and can choose the wrong order."], "structure": {"cell": {"a": 5.439, "b": 6.974, "c": 13.36, "alpha": 102.49, "beta": 97.77, "gamma": 108.84}, "sites": [["V", "2i", 0.1753, 0.1788, 0.4512], ["V", "2i", 0.1852, 0.6818, 0.4549], ["V", "2i", 0.1912, 0.5004, 0.1928], ["V", "2i", 0.2168, 0.0067, 0.1907], ["V", "2i", 0.2746, 0.3409, 0.9418], ["V", "2i", 0.2636, 0.8376, 0.9375], ["V", "2i", 0.3262, 0.6486, 0.6811], ["V", "2i", 0.3141, 0.1576, 0.6867], ["O", "2i", 0.0028, 0.8682, 0.4201], ["O", "2i", 0.0327, 0.4987, 0.3198], ["O", "2i", 0.0794, 0.2076, 0.1559], ["O", "2i", 0.0857, 0.8292, 0.0544], ["O", "2i", 0.1245, 0.5261, 0.8908], ["O", "2i", 0.1437, 0.1457, 0.7871], ["O", "2i", 0.1972, 0.8465, 0.6079], ["O", "2i", 0.2148, 0.4685, 0.5235], ["O", "2i", 0.3218, 0.1872, 0.3422], ["O", "2i", 0.3462, 0.8092, 0.2426], ["O", "2i", 0.3758, 0.5086, 0.0792], ["O", "2i", 0.4032, 0.1355, 0.9767], ["O", "2i", 0.429, 0.8335, 0.8154], ["O", "2i", 0.4621, 0.4584, 0.7179], ["O", "2i", 0.4875, 0.2002, 0.5497]], "relaxed_in": "r²SCAN", "before_relaxation": {"source": "a calculated one from the Materials Project", "space_group": "P-1", "cell": {"a": 5.542, "b": 7.09, "c": 13.497, "alpha": 101.55, "beta": 96.66, "gamma": 107.58}, "sites": [["V", "2i", 0.1726, 0.1763, 0.4489], ["V", "2i", 0.1838, 0.681, 0.4525], ["V", "2i", 0.2096, 0.5086, 0.1923], ["V", "2i", 0.2198, 0.0125, 0.1907], ["V", "2i", 0.2603, 0.329, 0.9397], ["V", "2i", 0.2613, 0.8281, 0.9331], ["V", "2i", 0.3081, 0.6431, 0.6775], ["V", "2i", 0.3163, 0.159, 0.6866], ["O", "2i", 0.0021, 0.8696, 0.4197], ["O", "2i", 0.0537, 0.5075, 0.3174], ["O", "2i", 0.067, 0.2137, 0.1547], ["O", "2i", 0.0881, 0.8277, 0.0489], ["O", "2i", 0.1238, 0.5206, 0.8912], ["O", "2i", 0.1445, 0.146, 0.7892], ["O", "2i", 0.1908, 0.8466, 0.606], ["O", "2i", 0.2032, 0.46, 0.5217], ["O", "2i", 0.3258, 0.1914, 0.3438], ["O", "2i", 0.3503, 0.8109, 0.2429], ["O", "2i", 0.3819, 0.5083, 0.0772], ["O", "2i", 0.4011, 0.133, 0.9742], ["O", "2i", 0.4246, 0.8273, 0.8176], ["O", "2i", 0.4597, 0.4512, 0.7189], ["O", "2i", 0.4852, 0.2014, 0.5489]]}}, "values": {"formation_energy_eV_per_atom": -2.656, "energy_above_hull_meV_per_atom": 1, "cohesive_energy_eV_per_atom": 6.13, "band_gap_eV": 0.0, "states_at_fermi_level_per_eV_per_atom": 0.27, "unenhanced_sommerfeld_coefficient_mJ_per_K2_per_mol_of_atoms": 0.64, "density_g_per_cm3": 4.71, "volume_Å3_per_atom": 9.93, "magnetic_order": "ferromagnetic", "kind_of_order_is_decided_in_this_method": true, "net_moment_μB_per_formula_unit": 10.0, "dimensions_of_bonding": 3, "is_polar": false, "nearest_neighbours_Å": {"V–O": 1.72}, "neighbours": {"V1, V2, V4, V5, V6, V7 and V8": "6 O at 1.72 to 2.20 Å [VO₆ octahedron, uneven bonds, angles 75 to 108°]", "V3": "6 O at 1.85 to 2.01 Å [VO₆ octahedron, angles 80 to 98°]", "O1": "4 V at 1.96 to 2.12 Å", "O2, O3, O4, O5, O10, O11, O12, O13 and O14": "3 V at 1.83 to 2.01 Å", "O6 and O9": "3 V (1 at 1.73 to 1.75 and 2 at 1.99 to 2.10 Å)", "O7 and O8": "4 V at 1.94 to 2.18 Å", "O15": "3 V (1 at 1.72, 1 at 1.95 and 1 at 2.20 Å, the nearest two 127° apart)"}, "shortest_distances_of_other_pairs_Å": {"V–V": 2.71}, "lowest_mixture_of_other_formulas": [{"formula": "V6O11", "space_group": "P-1", "share_of_atoms": 0.739, "formation_energy_eV_per_atom": -2.664, "structure_is_from": "the Materials Project"}, {"formula": "VO2", "space_group": "C2/m", "share_of_atoms": 0.261, "formation_energy_eV_per_atom": -2.638, "structure_is_from": "our own calculations"}], "energy_above_that_mixture_meV_per_atom": 1}, "measured": ["Measured: formation enthalpy -5526.2 kJ/mol (298 K).", "Measured: volume 9.90 Å³/atom (diffraction)."], "notes_on_the_results": {"notes": ["The relaxed crystal is itself among the listed phases, one from the Materials Project, and the Materials Project or the COD lists a sample in its space group."]}, "run_times": {"relaxation_and_ground_state": ["The learned potential PET-OMat, first guess at the structure, which DFT may not use (46 atoms): 16 s on 4 vCPUs (AMD EPYC).", "r²SCAN single point, 59 runs: from 27 s (46 atoms, 72 k-points, light settings) to 4.2 min (92 atoms, 108 k-points, spin-polarised) on 16 vCPUs (AMD EPYC), summing to 85 min.", "r²SCAN relaxation, 6 runs (spin-polarised): from 4.0 min (46 atoms, 105 k-points, 10 steps) to 9.4 min (92 atoms, 50 k-points, 10 steps) on 16 vCPUs (AMD EPYC), summing to 42 min.", "r²SCAN single point with band energies, 3 runs (46 atoms, 216 k-points, spin-polarised): from 2.6 min (bands at 46 k-points) to 4.1 min (bands at 159 k-points) on 16 vCPUs (AMD EPYC), summing to 10 min.", "Together these used 37 vCPU-hours."]}}